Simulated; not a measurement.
{"formula": "Ag2CuAlO4", "space_group": "P2/m", "property": "refractive index and optical absorption", "method": {"name": "r²SCAN by independent particles, moved to HSE06's gap, without excitons, local fields, phonons or spin–orbit coupling", "program": "dft", "known_error": "We have no test on magnets, and in our tests on 54 other crystals with direct gaps over 1.2 eV, it missed the refractive index measured below the gap by 3% on average."}, "notes": ["HSE06 can hold up moments and open a false gap in a compound of more than divalent copper that is really a metal.", "The onsets share the error of HSE06's gap. In our tests on nine magnetic oxides of copper, HSE06's gap was always wider than the measured one, by 1.4 eV on average.", "The remaining notes are on the crystal's structure and ground state.", "r²SCAN can choose the wrong magnetic order, or give one to a crystal that really has none."], "caution": "Some of these results are doubtful; see the notes after them.", "structure": {"cell": {"a": 5.064, "b": 2.917, "c": 6.367, "beta": 105.37}, "sites": [["Ag", "1a", 0, 0, 0], ["Ag", "1e", 0.5, 0.5, 0], ["Cu", "1f", 0, 0.5, 0.5], ["Al", "1g", 0.5, 0, 0.5], ["O", "2m", 0.1261, 0, 0.3392], ["O", "2n", 0.3985, 0.5, 0.6597]], "relaxed_in": "r²SCAN", "starting_structure": "a calculated one, made by putting other elements into a structure from the Materials Project or the Crystallography Open Database and relaxing it with the learned potential PET-OMat"}, "values": {"refractive_index_at_long_wavelengths": 2.77, "electronic_permittivity": 7.69, "refractive_index_at_589_nm": 3.86, "refractive_index_at_589_nm_by_polarisation": {"nearly perpendicular to the ab plane": 3.31, "along b": 3.82, "at 6° from a": 4.41}, "birefringence_at_long_wavelengths": 0.322, "birefringence_at_589_nm": 1.094, "abbe_number": null, "onset_of_direct_absorption_at_1_per_μm_eV": 1.98, "onset_above_band_gap_eV": 0.57, "onset_of_direct_absorption_at_10_per_μm_eV": 2.06, "direct_absorption_at_589_nm_per_μm": 13, "efficiency_of_an_ideal_solar_cell_0.5_μm_thick_by_direct_absorption_percent": 15.4}, "ground_state": {"method": "r²SCAN", "program": "dft", "energy_above_hull_meV_per_atom": 0, "magnetic_order": "antiferromagnetic"}, "notes_on_the_results": {"notes": ["Every transition is moved up by 1.10 eV, which makes the least direct gap 1.92 eV, as in HSE06. The band gap in HSE06 is 1.41 eV, and without phonons nothing is absorbed between the two.", "The transition across r²SCAN's least direct gap is weak: its Kane energy 2|p|²/m is 0.02 eV, as a mean over polarisations. The first transition at that point whose mean Kane energy is 1 eV or more lies 0.39 eV higher.", "The polarisations' onsets lie close together: their spread, from where one reaches 1 per μm to where all do, is 0.06 eV.", "Up to 9 eV, the mean ε₂, smoothed, has peaks of 14 at 2.4 eV, 4.6 at 3.5 eV and 9.5 at 5.8 eV.", "Light of 589 nm lies above the direct gap, so the index there is the real part of a complex one, which we haven't tested and which can change fast with the wavelength. The mean index doesn't rise from 656 nm to 486, where it is 3.48 and 2.31, so it has no Abbe number.", "Sunlight (AM1.5G) offers 32.4 mA/cm² above the band gap of 1.41 eV, of which a film 500 nm thick on a mirror, with no reflection at its front, absorbs 15.3 by direct transitions. With only the radiative loss of a perfect absorber with that gap, a film's efficiency would be 15.4%. With so indirect a gap a real film also absorbs with a phonon's help, as silicon does, and could be far more efficient. That is as uncertain as the absorption near the edge.", "The shift exceeds the gap that it corrects, so the strength of the absorption near the edge is uncertain. Where that absorption is strong, the index is uncertain too, even at long wavelengths. In a magnet one shift for all transitions is crude, and those within an ion's own shell, which colour many such crystals, are missing.", "The remaining notes are on the crystal's structure and ground state.", "Without a U, the gap in r²SCAN of a compound with moments on an open d shell can be several times too narrow."]}, "run_times": {"this_property": ["HSE06 single point with band energies (16 atoms, 48 k-points, bands at 7 k-points, spin-polarised): 53 s on 16 vCPUs (AMD EPYC).", "r²SCAN single point with independent-particle optics, 2 runs (16 atoms, 480 k-points, spin-polarised): 69 s (1 k-point for the optics, 21 empty bands) and 23 min (43 empty bands) on 16 vCPUs (AMD EPYC).", "Together these used 6.6 vCPU-hours."]}}